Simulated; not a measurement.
{"formula": "CaSc2S4", "space_group": "Pnma", "property": "point defect", "of": {"defect": "F on S's site", "site": ["S", "4c", 0.4668, 0.25, 0.285]}, "method": {"name": "r²SCAN supercell at one k-point, searched from several starting structures in PBEsol, corrected for its size, and set against HSE06's band edges", "program": "VASP 6.6.1, with our DFT code for the band edges and the permittivity, and pydefect 0.10.1 for the correction"}, "notes": ["Only the nearest neighbours are listed, so longer bonds may be left out.", "The remaining notes are on the crystal's structure and ground state.", "The gap in r²SCAN is typically 20 to 30% too narrow, by our tests."], "caution": "Some of these results are doubtful; see the notes after them.", "values": {"host_band_gap_eV": 2.27, "stable_charges": [1, 0], "transition_levels": [{"charges": "+1/0", "above_valence_band_eV": 2.24, "below_conduction_band_eV": 0.02, "kind": "shallow donor"}], "formation_energy_with_fermi_level_at_valence_band_top_eV": {"+1": -1.05, "0": 1.19}, "formation_energy_with_fermi_level_in_mid_gap_eV": 0.08, "growth_for_these_energies": {"favours_the_defect": "most", "chemical_potentials_from_elements_at_0_K_eV": {"F": -4.91, "S": -2.01}, "in_equilibrium_with": ["solid CaS from the Materials Project", "solid Sc₃S₄ (structure by analogy)", "solid CaF₂ from the Materials Project"]}}, "structure": {"cell": {"a": 11.541, "b": 3.735, "c": 13.491}, "sites": [["Ca", "4c", 0.2399, 0.25, 0.1668], ["Sc", "4c", 0.0574, 0.25, 0.3879], ["Sc", "4c", 0.0857, 0.25, 0.9033], ["S", "4c", 0.0916, 0.25, 0.5748], ["S", "4c", 0.298, 0.25, 0.831], ["S", "4c", 0.3747, 0.25, 0.533], ["S", "4c", 0.4668, 0.25, 0.285]], "relaxed_in": "r²SCAN", "starting_structure": "a measured one from the Crystallography Open Database"}, "ground_state": {"method": "r²SCAN", "program": "our DFT code", "energy_above_hull_meV_per_atom": 0, "magnetic_order": "none"}, "notes_on_the_results": {"notes": ["Charges from +1 to −1 were calculated, in a supercell of 84 atoms whose images lie 11.2 Å apart. There, at one mean-value k-point, away from Γ, VASP relaxed twelve defect structures with PBEsol, and then, with r²SCAN, the best at each charge that the defect held. A relaxation stops, often at its first step in the second functional, once it is predicted to gain under 4 meV more in the first or 8 meV in the second, and that gain is counted. One that runs out of steps may have up to 50 meV left. The size correction (after Kumagai and Oba) uses a static permittivity of 17.9 to 20.0 by axis. Of three sites it is on the one that is lowest at a charge of +1, by 0.15 and 0.59 eV in PBEsol. Its other charges were started only there, and on another site its levels may differ. Of the four sites that S has, only three were calculated.", "Aligned by the mean electrostatic potential, HSE06's valence-band top lies 0.33 eV below r²SCAN's, and its conduction-band bottom 0.28 eV above r²SCAN's, whose gap is 1.66 eV with the supercell's settings. Unless it is said below, a deep level stays put while those edges move, so its depth changes by that edge's shift.", "The level (+1/0) is shallow: no deeper state of its electron was found by a search that began in PBEsol, and a hydrogen-like model with a calculated band mass of 0.67 free-electron masses binds it by roughly 0.025 eV.", "At a charge of +1, it has 2 Sc at 2.13 Å, where S had 3 Sc at 2.53 to 2.55 Å and 1 Ca at 3.07 Å (of which 1 Ca is now 3.39 Å away and 1 Sc is now 3.32 Å away), and lies 0.6 Å off the site.", "At a charge of −1 the extra electrons spread widely from each of the search's usual starting structures that settled in PBEsol, whose conduction band lies too low. So four distorted starting structures were relaxed again at a k-point where that band lies 0.36 eV higher. None gave a settled structure with those electrons localised in the gap. A DX centre isn't ruled out.", "F₂ is taken as no richer than at 1000 K and 1 bar, and all else is at 0 K. With the Fermi level less than 1.05 eV above the valence-band top its energy is below zero, so it would form until it had pushed the Fermi level back."], "on_the_method": {"known_error": "Twenty donors' levels were 0.15 eV from measured ones on average, but the seven deeper than 0.1 eV were 0.4 off and the worst 1.4; formation energies were 0.5 eV off for Schottky and Frenkel pairs, nearly all in halides, and a like calculation of neutral oxygen vacancies was 0.8 eV off."}}, "run_times": {"this_property": ["Our DFT code, r²SCAN single point (28 atoms, 20 k-points): 19 s on 4 vCPUs (Intel Xeon 6975P-C).", "Our DFT code, HSE06 single point with band energies (28 atoms, 24 k-points, bands at 2 k-points): 3.5 min on 32 vCPUs (AMD EPYC).", "Our DFT code, r²SCAN single point with band energies (28 atoms, 48 k-points, bands at 4 k-points): 11 s on 16 vCPUs (AMD EPYC).", "Our DFT code, r²SCAN DFPT Γ-point phonons, permittivity and Born charges with their ground state (28 atoms, 24 k-points, further k-points of its own for the field's response): 3.0 min on 16 vCPUs (AMD EPYC).", "pydefect, finite-size charge corrections, 11 runs: 2 to 3 s each on 4 vCPUs, summing to 23 s.", "Its runs, timed or not, include those on the perfect crystal, and any on an element, but not those behind its hull of competing phases."]}}